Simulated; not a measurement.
{"material": "P2₁/m MoTe₂(001) on P6₃/mmc Tm(0001)", "family": "joints between two conductors", "design": {"substrate": "Tm", "film": "MoTe2 P2_1/m", "fit": 1}, "method": "One abrupt interface between two stoichiometric slabs in vacuum, at 0 K, with the film strained to the substrate. Indices are on the axes of each space group's standard setting. Each crystal was relaxed beforehand in r²SCAN+rVV10 in VASP. The learned potential PET-MAD ranked its faces and endings, and with D3 chose the arrangement, and but for magnetic metals and some other magnets set the film's thinning and inner displacements and each slab's far face, which DFT holds as they are. r²SCAN+rVV10 in our DFT code (PAW, 480 eV, dipole correction) relaxed up to 6 Å on each side of the interface, and the same atoms of each slab alone, for up to three pairs of endings. The values are those of the pair with the highest work of separation less the cost of its two cuts, which is the potential's less what the bare slabs gain in DFT.", "check_against_measurements": {"summary": "The works were compared with published values for 30 pairs. The 6 pairs of solid elements, whose values rest on estimated surface energies, were 0.27 J/m² off (root mean square), but the 24 of a metal on a carbide, nitride or boride, mostly measured as liquid drops and then raised by 28% (the median by which the solid metals' calculated surface energies exceed their liquids' measured surface tensions), were 1.3 J/m² too high on average, and their differences hardly beat predicting none (1.15 against 1.26 J/m²). The work functions of 41 faces, nearly all of elements, were 0.31 eV off, and 0.11 eV too low on average. Works between other compounds, and the distance, are unchecked. About a fifth of the library was added after this comparison: most of its magnets, ordered alloys and semimetals, every crystal of over 24 atoms, and those with Pr, Nd or a noble gas.", "properties": {"work of separation": {"bar": "missed, with an error in a change of 1.18 J/m², against a bar of 0.45 and 1.44 for predicting no change", "least_change_taken_as_resolved": "1.45 J/m²"}, "contact potential": {"bar": "missed, with an error in a change of 0.41 eV, against a bar of 0.30 and 0.82 for predicting no change", "least_change_taken_as_resolved": "0.45 eV"}}}, "known_limit": "Where our DFT code holds a lanthanide's 4f shell in the core, it uses pslibrary's PAW files with an added f projector. That projector was set by agreement with VASP, so a repeat in VASP isn't wholly independent.", "warnings": ["The 4f electrons of Tm are held in the core, as for a trivalent atom, by pslibrary's PAW files with an added f projector that was set by agreement with VASP.", "Nothing tests how far the two crystals would react in time, or whether this interface could be grown. Other faces, endings or oxygen contents can give very different values."], "caution": "Some of these results are doubtful; see the notes after them.", "substrate": {"formula": "Tm", "space_group": "P6_3/mmc", "lattice_lengths_A": [3.548, 3.548, 5.491], "face": "(0001)", "cells_in_the_ending": 1, "outer_planes_before_relaxing": "Tm, Tm at 2.7 Å", "bare_work_function_eV": 3.42}, "film": {"formula": "MoTe2", "space_group": "P2_1/m", "lattice_lengths_A": [6.331, 3.497, 14.167], "face": "(001)", "cells_in_the_ending": 1, "outer_planes_before_relaxing": "Te, Te at 0.6 Å, Mo₂ at 2.1 Å", "on_the_relaxed_bare_face": "each element's outermost atom lies at a depth of 0.0 Å for Te and 1.9 Å for Mo", "note": "The lattice lengths are the unstrained crystal's, and the bare levels the strained film's.", "bare_work_function_eV": 4.83}, "fit": "2 cells of MoTe₂(001) on 4 of Tm(0001), with [1-10] along [11-20], in 43.6 Å² and 44 atoms; the film is strained by +1.5% and −2.9% in the plane and +1.4% along its normal", "values": {"work_of_separation_J_per_m2": 2.32, "shortest_distance_across_A": 2.95, "contact_potential_eV": 1.41}, "standard_errors": {}, "definitions": {"work_of_separation_J_per_m2": "The energy to part the interface into two relaxed slabs, with the film still strained.", "shortest_distance_across_A": "The shortest distance between an atom of the substrate and one of the film.", "contact_potential_eV": "The film's work function less the substrate's, on the bare faces that join."}, "search": ["the learned potential PET-MAD, with D3's dispersion, relaxed 32 placings of 2 pairs of endings, and has a work of separation of 2.41 J/m² for this one", "Tm ends, before relaxing and in one cell of its face, in Tm, Tm at 2.7 Å", "MoTe₂ ends, before relaxing and in one cell of its face, in Te, Te at 0.6 Å, Mo₂ at 2.1 Å", "the potential has no spin, and was given Y in place of Tm"], "other_endings": ["in the same DFT with MoTe₂ ending in another arrangement of the same planes, which ranks 0.00 J/m² behind: contact potential +1.41 eV and work of separation 2.32 J/m², with a bare work function of 4.83 eV for MoTe₂ and Te–Tm nearest across (its joined cell's furthest atom, of Mo, moved 0.21 Å)", "another pair of endings ties with the first, in this ranking or in the potential's alone, so its values could have come first"], "bonding": "shortest distance across 2.95 Å (Te–Tm, the film's atom first); contacts within 1.17 times their covalent radii and 0.7 Å of both atoms' shortest: Te–Tm 27.5 per nm² at 2.95–3.28 Å", "structure": {"cell_A": [[7.096, 0.0, 0.0], [-3.548, 6.145, 0.0], [0.0, 0.0, 38.4]], "symbols": "Tm Tm Tm Tm Tm Tm Tm Tm Tm Tm Tm Tm Tm Tm Tm Tm Tm Tm Tm Tm Te Te Mo Mo Te Te Te Te Mo Mo Te Te Te Te Mo Mo Te Te Te Te Mo Mo Te Te", "substrate_atoms": 20, "positions_from_the_learned_potential_A": [[1.77, 1.01, 6.85], [0.0, 2.05, 9.64], [1.77, 1.02, 12.54], [0.0, 2.05, 15.41], [1.69, 0.99, 18.21], [0.0, 4.08, 6.85], [-1.77, 5.12, 9.64], [0.0, 4.1, 12.54], [-1.79, 5.11, 15.45], [-0.04, 4.06, 18.21], [5.32, 1.01, 6.85], [3.55, 2.05, 9.64], [5.32, 1.02, 12.54], [3.55, 2.05, 15.49], [5.41, 1.07, 18.31], [3.55, 4.08, 6.85], [1.77, 5.12, 9.64], [3.55, 4.1, 12.54], [1.79, 5.13, 15.49], [3.56, 4.11, 18.39], [3.9, 4.27, 31.55], [0.37, 4.28, 31.0], [4.25, 2.42, 29.59], [-1.8, 5.07, 29.38], [2.07, 3.21, 28.0], [-1.46, 3.22, 27.43], [3.48, 1.97, 24.48], [-1.81, 5.02, 24.03], [3.28, 3.72, 22.47], [0.22, 4.44, 22.34], [-1.75, 3.13, 20.78], [3.55, 0.03, 20.35], [5.67, 1.2, 31.55], [2.15, 1.2, 31.0], [2.48, 5.5, 29.59], [-0.03, 1.99, 29.38], [3.85, 0.14, 28.0], [0.32, 0.15, 27.43], [1.84, 5.16, 24.3], [-0.0, 2.09, 23.88], [4.93, 0.99, 22.43], [2.12, 1.0, 22.37], [3.52, 6.08, 20.88], [1.66, 2.98, 20.53]], "relaxed_positions_A": [[1.77, 1.01, 6.85], [0.0, 2.05, 9.64], [1.77, 1.02, 12.54], [-0.01, 2.04, 15.25], [1.7, 0.99, 17.97], [0.0, 4.08, 6.85], [-1.77, 5.12, 9.64], [0.0, 4.1, 12.54], [-1.8, 5.1, 15.27], [-0.06, 4.05, 17.98], [5.32, 1.01, 6.85], [3.55, 2.05, 9.64], [5.32, 1.02, 12.54], [3.54, 2.05, 15.3], [5.39, 1.07, 18.04], [3.55, 4.08, 6.85], [1.77, 5.12, 9.64], [3.55, 4.1, 12.54], [1.77, 5.12, 15.3], [3.56, 4.11, 18.11], [4.16, 4.45, 31.41], [0.63, 4.46, 30.86], [4.51, 2.6, 29.45], [-1.54, 5.24, 29.25], [2.33, 3.39, 27.86], [-1.2, 3.4, 27.29], [3.51, 1.99, 24.19], [-1.88, 5.06, 23.73], [3.12, 3.84, 22.26], [0.2, 4.4, 22.1], [-1.81, 3.09, 20.58], [3.55, -0.0, 20.08], [5.93, 1.38, 31.41], [2.41, 1.38, 30.86], [2.74, 5.68, 29.45], [0.23, 2.17, 29.25], [4.11, 0.32, 27.86], [0.58, 0.33, 27.29], [1.71, 5.11, 24.18], [-0.02, 2.03, 23.57], [4.93, 0.8, 22.21], [2.14, 1.04, 22.1], [3.54, 6.1, 20.58], [1.66, 3.01, 20.23]], "largest_force_eV_per_A": 0.047}, "notes_on_the_results": {"warnings": ["MoTe₂ has few states at its Fermi level, which its faces, strain or doping can therefore move, and it's calculated without spin–orbit coupling."]}, "run_times": ["structure search with the learned potential PET-MAD and D3 (44 atoms): 93 s on 16 vCPUs (AMD EPYC).", "r²SCAN+rVV10 relaxation of a slab in our DFT code, 5 runs (20 to 44 atoms): 51 to 670 s each on 16 vCPUs (AMD EPYC, Intel Xeon).", "r²SCAN+rVV10 single point of a slab in our DFT code, 5 runs (20 to 44 atoms): 59 to 832 s each on 16 vCPUs (AMD EPYC, Intel Xeon)."]}